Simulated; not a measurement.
{"film": "amorphous In–Ga–Zn oxide (In:Ga:Zn = 1:3:2)", "defect": "one added H", "method": "Plane-wave PAW DFT in VASP 6.6.1, with the potentials In_d, Ga_d_GW, Zn, O and H, at 450 eV, in a periodic amorphous cell of about 72 metal atoms, made self-consistent at the one k-point (¼, ¼, ¼). Each run begins with a rough one in PBEsol, which in a charged cell gives a BRMIX warning, as it starts from neutral atoms. Every run is a single point at a structure that r²SCAN relaxed in our DFT code, in a cell that a learned potential had quenched. A defect's structure is a minimum from a search about one site. It needn't be the lowest there, nor its charge the stable one. The cell has one defect for about 100 O, and a uniform background cancels any charge. Its O are matched to the perfect film's by the least movement, which also names any vacant site, and a distance from the defect is from the nearest of that site and its H. r²SCAN and LAK are meta-GGAs, and HSE06 is a screened hybrid. A shift is a core electron's binding energy, as XPS sees it, less its element's mean in the perfect cell. An initial-state shift has no hole, and is that of the depth of r²SCAN's 1s level, for the metals too. A shift with the hole comes from the cost in total energy of taking an electron from one atom's O 1s, In 3d, Ga 2p or Zn 2p shell and out of the cell, while the valence electrons relax, without spin, and the atoms and the other core electrons are held. That cost less the 1s level's depth is set against its mean over eight O, or two atoms of that metal, drawn at random from the perfect cell, and the difference is added to the initial-state shift. A defect's cell is aligned with the perfect one on the levels of the half of the atoms that lie furthest from the defect. The atoms described are any hydroxyl's O, the nearest metal to any H on metal and, where electrons are trapped, the nearby metal or pair of metals whose spheres gain most s electrons in r²SCAN. Beside an H, those must also match the metals that hold the electrons in our DFT code. If that leaves no O or no metal, the most changed one is added, which is that within 4 Å whose 1s level the defect moves most, up or down. In, Ga and Zn count as bonded to O within 2.65, 2.35 and 2.5 Å, and to H within 2.45, 2.2 and 2.25, and H to O within 1.3.", "film's_making": "The film is modelled by 8 cubic, periodic and stoichiometric cells of 168 atoms, with no surface and no hydrogen of their own. A learned potential cooled each from a melt, at 10 K/ps from 1,900 to 700 K, at no pressure. r²SCAN relaxed the cells to zero pressure, though a cube keeps a shear stress of about 1 GPa, and aged them: it put a vacancy (neutral, and +2) or a proton at each O, or a hydride beside each metal atom, relaxed, undid that and relaxed again, and kept any form that was over 0.04 eV lower with no O–O or metal–metal bond. A wider search can still find lower ones. A sputtered or ALD film isn't made so, and its structure may differ.", "known_errors": "An initial-state shift can have the wrong sign beside a defect: in our first 450 or so defects, r²SCAN's hole added 0.4 to 1.0 eV at a hydroxyl, and took 0.3 to 1.0 eV from a metal with trapped electrons, 0.2 ± 0.1 from a hydride's metal and 0.1 ± 0.2 from an O beside a vacancy. Beside a charged defect that was alone, with no free carriers, the shifts would be roughly 0.2 eV higher for each positive charge and lower for each negative one, which can be 100% of them, and that isn't added. The few drawn atoms leave the zero of the shifts with a hole unsure by about 0.04 eV, or 8% of a shift of 0.5 eV. In five defects' cells, a cutoff of 600 eV or four k-points moved r²SCAN's shifts by at most 0.01 eV, or 2% of their mean size. Between gases, such shifts were within about 5% of those of PySCF with all electrons, though each metal had only two or three gases. No larger cell was tried, and no second code has repeated a film.", "lab_check": "Against hydroxyls' measured O 1s shifts in eight crystalline hydroxides and oxyhydroxides, r²SCAN's were 14% (0.16 eV) off on average, mostly too small, which passes our bar of 25%. LAK's and HSE06's were 12% off. In amorphous InGaZnO₄, ZnGa₂O₄ and ZnAl₂O₄, seven separations of O 1s from a metal's line, less the same in that metal's own oxide, were 92% (0.23 eV) off in r²SCAN, which misses that bar, though the sources themselves scatter by 0.1 to 0.3 eV. The shifts of metal–metal bonds in GaSe and InSe had the right sign and were 33% too small, but are too few for a test. No shift at a vacancy or a hydride was checked.", "series": "XPS shifts: added H atoms in amorphous In–Ga–Zn oxide (In:Ga:Zn = 1:3:2)", "cell": {"name": "cell 3, site 156", "atoms_with_no_defect": "In12 Ga36 Zn24 O96", "side_Å": 12.78, "film's_density_g/cm³": 5.48}, "charge": "+1", "hydrogen_is": "a hydroxyl", "atoms_within_4_Å_of_the_defect_or_described_below,_by_their_numbers_in_this_cell,_xyz_in_Å": "H 168: 0.00 0.00 0.00; O 120: -0.77 -0.01 -0.61; O 78: 1.36 0.01 1.56; O 164: 1.79 0.22 -1.42; Ga 32: -1.12 1.82 -0.85; Zn 53: -1.95 -1.38 0.15; O 156: -0.88 2.31 0.93; Zn 62: 0.40 -0.83 -2.54; O 116: -0.51 -2.52 0.89; Zn 61: 2.70 -0.51 0.10; O 148: 0.28 2.69 -1.64; Ga 39: 0.67 -1.06 2.98; O 153: 0.02 -2.62 -1.93; Ga 43: 2.03 2.09 -1.60; Ga 34: 0.61 -3.40 -0.37; Ga 19: 2.18 1.49 2.40; O 149: -3.42 0.95 0.69; Ga 13: -2.40 1.94 1.94; O 81: 2.63 2.83 -0.04; O 73: -2.64 2.35 -1.61; O 77: -0.93 -0.11 -3.80; O 101: -3.19 -2.01 -1.27; Ga 24: 0.27 3.83 1.03", "atoms": [{"line": "O 1s of atom 120", "is": "a hydroxyl's O", "neighbours_(and_how_many_O_each_metal_has)": "Ga at 1.88 Å (4 O), Zn at 1.97 Å (4 O), Zn at 2.39 Å (5 O); H at 0.981 Å", "from_the_defect_Å": 0.98, "in_the_perfect_film": "Ga at 1.78 Å (4 O), Zn at 1.87 Å (4 O), Zn at 1.96 Å (4 O)", "moved_from_there_Å": 0.44, "initial-state_shift_in_r²SCAN_eV": 1.29, "of_which_the_change_from_the_perfect_film_eV": 2.01, "shift_with_the_hole_eV": {"r²SCAN": 2.09, "LAK": 2.19, "HSE06": 2.14}}, {"line": "Ga 2p of atom 32", "is": "the most changed metal within 4 Å", "neighbours": "O at 1.78, 1.82, 1.86 and 1.88 Å; nearest metal Ga at 3.07 Å", "from_the_defect_Å": 2.3, "in_the_perfect_film": "O at 1.78, 1.82, 1.86 and 1.88 Å; nearest metal Ga at 3.07 Å", "moved_from_there_Å": 0.11, "initial-state_shift_in_r²SCAN_eV": 0.28, "of_which_the_change_from_the_perfect_film_eV": 0.68, "shift_with_the_hole_eV": {"r²SCAN": 0.38, "LAK": 0.34, "HSE06": 0.4}}], "other_atoms_within_4_Å": {"columns": "the atom (and its neighbours), its distance from the defect in Å, its initial-state shift in r²SCAN, and the change in that from the perfect film, in eV", "rows": ["O 78 (Ga2Zn) 2.07 0.48 0.21", "O 164 (GaZn3) 2.30 0.23 0.09", "Zn 53 (4 O) 2.39 0.43 0.47", "O 156 (Ga3) 2.64 0.59 0.23", "Zn 62 (5 O, was 4 O) 2.70 0.07 0.46", "O 116 (Ga2Zn) 2.72 0.28 0.22", "Zn 61 (4 O) 2.75 0.79 0.06", "O 148 (InGa2) 3.16 0.29 0.12", "Ga 39 (4 O) 3.24 0.50 0.06", "O 153 (InGaZn) 3.25 -0.09 0.07", "Ga 43 (4 O) 3.33 0.04 0.06", "Ga 34 (4 O) 3.48 0.01 0.10", "Ga 19 (4 O) 3.57 0.21 0.08", "O 149 (Ga3) 3.62 -0.11 0.14", "Ga 13 (4 O) 3.64 0.21 0.13", "O 81 (InGa2) 3.86 0.01 0.01", "O 73 (Ga2Zn) 3.88 0.10 0.36", "O 77 (GaZn2) 3.91 0.02 0.17", "O 101 (Ga2Zn) 3.97 0.47 0.18", "Ga 24 (4 O) 3.98 0.44 0.03"]}, "initial-state_shifts_in_r²SCAN_of_the_cell's_95_O_other_than_a_hydroxyl's": {"mean_change_from_the_perfect_film_of_the_11_within_4_Å_eV": 0.16, "greatest_eV": {"here": 0.93, "at_the_same_sites_in_the_perfect_film": 0.83}, "number_over_+0.8_eV": {"here": 2, "at_the_same_sites_in_the_perfect_film": 1}}, "rough_addition_to_the_shifts_beside_the_defect_if_it_were_alone,_with_no_background_or_free_carriers,_as_a_point_charge_in_the_film's_calculated_static_permittivity_eV": 0.23, "mean_seconds_for_one_hole_on_16_vCPUs,_with_the_last_two_starting_from_r²SCAN's_orbitals": {"the start in PBEsol": 267, "r²SCAN": 514, "LAK": 418, "HSE06": 2612}, "run_times": ["r²SCAN ground state, with core levels and field gradients, in VASP, 2 runs (168 to 169 atoms): 658 to 757 s each on 16 vCPUs (AMD EPYC).", "single points with a core hole in r²SCAN, then LAK, then HSE06, in VASP, 2 runs (169 atoms): 3,385 to 4,240 s each on 16 vCPUs (AMD EPYC, Intel Xeon).", "LAK ground state, with core levels and field gradients, in VASP (169 atoms): 949 s on 16 vCPUs (AMD EPYC).", "HSE06 ground state, with core levels and field gradients, in VASP (169 atoms): 3,634 s on 16 vCPUs (AMD EPYC)."]}